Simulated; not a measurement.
{"formula": "TlDySe2", "space_group": "R-3m", "property": "point defect", "of": {"defect": "Tl on Dy's site"}, "method": {"name": "r²SCAN+rVV10 supercell at one k-point, searched from several starting structures in PBEsol, corrected for its size, and set against HSE06's band edges", "program": "VASP 6.6.1, with our DFT code for the band edges and the permittivity, and pydefect 0.10.1 for the correction"}, "notes": ["Charges from +2 to −2 were calculated, in a supercell of 48 atoms whose images lie 11.5 Å apart. There, at one mean-value k-point, away from Γ, VASP relaxed 16 defect structures with PBEsol, and then, with r²SCAN+rVV10, the best at each charge that the defect held. A relaxation stops, often at its first step in the second functional, once it is predicted to gain under 4 meV more in the first or 8 meV in the second, and that gain is counted. One that runs out of steps may have up to 50 meV left. The size correction (after Kumagai and Oba) uses a static permittivity of 19 to 25 by axis.", "An electron that might trap itself beside it wasn't sought. Only the nearest neighbours are listed, so longer bonds may be left out.", "The remaining notes are on the crystal's structure and ground state.", "Dy is calculated as trivalent, with its 4f electrons held in the core, so their moment and levels are left out. Its PAW file is pslibrary's, regenerated with an added f projector that was set by agreement with VASP.", "The gap in r²SCAN+rVV10 is typically 20 to 30% too narrow, by our tests.", "The ground state's values with spin–orbit coupling are our DFT code's without it, plus the changes that VASP finds in r²SCAN, since our DFT code can't add it with our PAW files that hold 4f electrons in the core."], "caution": "Some of these results are doubtful; see the notes after them.", "structure": {"cell": {"a": 4.127, "c": 23.085}, "sites": [["Tl", "3a", 0, 0, 0], ["Dy", "3b", 0, 0, 0.5], ["Se", "6c", 0, 0, 0.2353]], "relaxed_in": "r²SCAN+rVV10", "starting_structure": "a calculated one from the Materials Project"}, "values": {"stable_charges": null, "transition_levels": null, "formation_energy_with_fermi_level_at_valence_band_top_eV": null, "formation_energy_with_fermi_level_in_mid_gap_eV": null}, "ground_state": {"method": "r²SCAN+rVV10", "program": "our DFT code", "energy_above_hull_meV_per_atom": 0, "magnetic_order_without_4f_moments": "none"}, "notes_on_the_results": {"notes": ["The band edges are HSE06's, by our DFT code, 1.7 eV apart. Aligned by the mean electrostatic potential, HSE06's valence-band top lies 0.10 eV below r²SCAN+rVV10's, and its conduction-band bottom 0.16 eV above r²SCAN+rVV10's, whose gap is 1.44 eV with the supercell's settings. These values leave out spin–orbit coupling, which narrows the ground state's gap by 0.09 eV. The 4f electrons of Dy are held in the core, so any band edge, level or trapping that they would bring is left out. Unless it is said below, a deep level stays put while those edges move, so its depth changes by that edge's shift.", "The defect's levels aren't settled, since not every starting structure settled in the search for a distortion that traps a hole there.", "What follows is what came out all the same, and none of it is settled. As the Fermi level rises through the gap, the defect's charge goes from 0 to −1, then −2. (0/−1) lies 0.05 eV above the valence-band top and 1.65 eV below the conduction-band bottom. (−1/−2) lies 0.08 eV above the valence-band top and 1.62 eV below the conduction-band bottom.", "At a charge of 0, it has 6 Se at 2.88 Å, where Dy had 6 Se at 2.86 Å. At a charge of −1, with one unpaired electron and 31% of the atoms' spin on one Tl, it has 6 Se at 3.02 Å, where Dy had 6 Se at 2.86 Å. At a charge of −2, it has 6 Se at 3.12 Å, where Dy had 6 Se at 2.86 Å.", "Formation energy, not settled: −1.03 eV with the Fermi level in mid-gap (0.54 eV at the valence-band top and −2.73 eV at the conduction-band bottom), under the conditions of growth that favour the defect most, with chemical potentials, counted from the elements at 0 K, of −0.55 eV for Tl and −5.50 eV for Dy, in equilibrium with solid TlSe from the Materials Project. Under the conditions that favour it least, it costs 2.25 eV more. Where the energy is below zero, the defect would form until it had moved the Fermi level.", "Not every starting structure settled in the search for a distortion that traps a hole at a charge of 0, so a lower state at a charge of +1 may have been missed."], "on_the_method": {"known_error": "This sort of defect wasn't checked systematically, but donors' levels deeper than 0.1 eV were 0.4 eV from measured ones on average, and anion vacancies' 0.6 eV; formation energies were 0.5 eV off for Schottky and Frenkel pairs, nearly all in halides, and a like calculation of neutral oxygen vacancies was 0.8 eV off."}}, "run_times": {"this_property": ["Our DFT code, r²SCAN single point, 2 runs (4 atoms): 5 s (100 k-points) and 6 s (392 k-points) on 4 vCPUs (AMD EPYC).", "Our DFT code, r²SCAN single point with band energies, 4 runs (4 atoms): from 5 s (100 k-points, bands at 26 k-points) to 7 s (196 k-points, bands at 4 k-points) on 4 vCPUs, summing to 23 s.", "Our DFT code, HSE06 single point with band energies (4 atoms, 196 k-points, bands at 3 k-points): 51 s on 16 vCPUs (Intel Xeon).", "Our DFT code, r²SCAN DFPT Γ-point phonons, permittivity and Born charges with their ground state (4 atoms, 196 k-points, 256-point k-mesh for the field's response in a reduced basis, 2,376-point k-mesh for the sum of the electric susceptibility): 2.6 min on 16 vCPUs (Intel Xeon).", "pydefect, finite-size charge corrections, 15 runs: 2 to 4 s each on 4 vCPUs, summing to 37 s.", "Its runs, timed or not, include those on the perfect crystal, and any on an element, but not those behind its hull of competing phases."]}}